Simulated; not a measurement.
{"formula": "Dy2Ru3Ge5", "space_group": "Ibam", "property": "Bader charges", "method": {"name": "r²SCAN, with Bader's analysis of the density", "program": "our DFT code", "known_error": "In our tests on ten compounds of lanthanides with 4f in the core, our DFT code's charge on the lanthanide was 0.03 to 0.08 e higher than VASP's, and no other element's differed by more."}, "notes": ["Sites are numbered by element in the order of the structure's list, and are given only where an element's atoms differ by 0.05 e or more.", "A Bader charge is not an oxidation state: in a salt it's usually smaller, and in an alloy it also counts how the atoms share the space.", "Our own script averages the atoms' charges, and gives any maximum of the density on a bond between two like atoms of a non-metal or metalloid to those atoms.", "Electrons between the atoms, as in an electride, count as an atom's unless the density has a maximum there.", "The remaining notes are on the crystal's structure and ground state.", "Dy is calculated as trivalent, with its 4f electrons held in the core, so their moment and levels are left out. Its PAW file is pslibrary's, regenerated with an added f projector that was set by agreement with VASP."], "values": {"mean_charges_e": {"Dy": 1.64, "Ru": -0.74, "Ge": -0.21}, "charges_of_unlike_sites_e": {"Ru1": -0.5, "Ru2": -0.86, "Ge1": -0.1, "Ge2": -0.23, "Ge3": -0.25}, "mean_basin_volumes_Å3": {"Dy": 16.2, "Ru": 18.9, "Ge": 17.0}}, "structure": {"cell": {"a": 9.8, "b": 12.408, "c": 5.739}, "sites": [["Dy", "8j", 0.2311, 0.3609, 0], ["Ru", "4a", 0, 0, 0.25], ["Ru", "8j", 0.092, 0.6473, 0], ["Ge", "4b", 0.5, 0, 0.25], ["Ge", "8g", 0, 0.2076, 0.25], ["Ge", "8j", 0.1746, 0.0886, 0]], "relaxed_in": "r²SCAN", "starting_structure": "a calculated one from the Materials Project"}, "ground_state": {"method": "r²SCAN", "program": "our DFT code", "energy_above_hull_meV_per_atom": 0, "magnetic_order_without_4f_moments": "none"}, "run_times": {"this_property": ["Our DFT code, r²SCAN single point with Bader charges (20 atoms, 288 k-points): 34 s on 16 vCPUs (AMD EPYC)."]}}